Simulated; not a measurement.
{"formula": "Ca4FeSn8", "space_group": "Pmm2", "property": "electric field gradients and quadrupole couplings", "method": {"name": "r²SCAN", "program": "dft", "known_error": "In our tests on 74 crystals, none a known magnet or with a U, 83 quadrupole couplings lay typically 10% from the measured ones, but small ones can be far off, and in four salts with nearly degenerate d orbitals Fe's Mössbauer splittings were mostly 1.6 to 3 times too large."}, "notes": ["The gradients are for atoms at rest. Vzz is the tensor's principal value of largest size. A coupling is the size of eQVzz/h, for the isotope's tabulated quadrupole moment Q (Stone, IAEA, INDC(NDS)-0833, 2021). A site's number counts its element's sites in the structure's order.", "Spin–orbit coupling is left out, which can move the gradients at and beside Sn. In our tests it moved some heavy elements' by next to nothing, and Bi's in Bi₂Se₃ by over half.", "The gradients are those of the magnetic state, whose order, uneven filling of the orbitals or slight distortion can give a site a gradient or an asymmetry that the structure's symmetry forbids. Where it makes a site's atoms differ, the largest is given. An NQR line leaves out the hyperfine field of that order, which would split it.", "The remaining notes are on the crystal's structure and ground state.", "r²SCAN puts the magnetic metals Cr, Fe and Co too low in energy beside many of their compounds, so one that has been made can seem unstable, most of all where that element is among its competing phases.", "r²SCAN can give a metal moments that are too large, or that the real one lacks, and can choose the wrong order."], "caution": "Some of these results are doubtful; see the notes after them.", "values": {"sites": {"Ca1": {"Vzz_1e21_V_per_m2": 0.09, "asymmetry": 0.25, "Vzz_axis": "along b", "isotope": "43Ca", "quadrupole_coupling_size_MHz": 0.091, "highest_NQR_line_MHz": 0.019}, "Ca2": {"Vzz_1e21_V_per_m2": -0.14, "asymmetry": 0.2, "Vzz_axis": "along a", "isotope": "43Ca", "quadrupole_coupling_size_MHz": 0.137, "highest_NQR_line_MHz": 0.029}, "Ca3": {"Vzz_1e21_V_per_m2": 0.33, "asymmetry": 0.12, "Vzz_axis": "along c", "isotope": "43Ca", "quadrupole_coupling_size_MHz": 0.321, "highest_NQR_line_MHz": 0.069}, "Ca4": {"Vzz_1e21_V_per_m2": 0.69, "asymmetry": 0.34, "Vzz_axis": "along c", "isotope": "43Ca", "quadrupole_coupling_size_MHz": 0.678, "highest_NQR_line_MHz": 0.143}, "Fe": {"Vzz_1e21_V_per_m2": 1.75, "asymmetry": 0.01}, "Sn1": {"Vzz_1e21_V_per_m2": -6.52, "asymmetry": 0.08}, "Sn2": {"Vzz_1e21_V_per_m2": 10.6, "asymmetry": 0.3}, "Sn3": {"Vzz_1e21_V_per_m2": -17.3, "asymmetry": 0.81}, "Sn4": {"Vzz_1e21_V_per_m2": 23.3, "asymmetry": 0.29}, "Sn5": {"Vzz_1e21_V_per_m2": -15.3, "asymmetry": 0.5}, "Sn6": {"Vzz_1e21_V_per_m2": 24.8, "asymmetry": 0.65}, "Sn7": {"Vzz_1e21_V_per_m2": -16.2, "asymmetry": 0.71}, "Sn8": {"Vzz_1e21_V_per_m2": -2.9, "asymmetry": 0.48}}}, "structure": {"cell": {"a": 4.516, "b": 4.67, "c": 16.394}, "sites": [["Ca", "1a", 0, 0, 0], ["Ca", "1b", 0, 0.5, 0.4881], ["Ca", "1c", 0.5, 0, 0.1851], ["Ca", "1d", 0.5, 0.5, 0.6933], ["Fe", "1a", 0, 0, 0.7904], ["Sn", "1a", 0, 0, 0.3402], ["Sn", "1a", 0, 0, 0.6345], ["Sn", "1b", 0, 0.5, 0.1568], ["Sn", "1b", 0, 0.5, 0.8603], ["Sn", "1c", 0.5, 0, 0.5173], ["Sn", "1c", 0.5, 0, 0.8578], ["Sn", "1d", 0.5, 0.5, 0.0306], ["Sn", "1d", 0.5, 0.5, 0.3305]], "relaxed_in": "r²SCAN", "starting_structure": "a calculated one from the Alexandria database"}, "ground_state": {"method": "r²SCAN", "program": "dft", "energy_above_hull_meV_per_atom": 134, "magnetic_order": "antiferromagnetic"}, "notes_on_the_results": {"notes": ["At Ca2, a coarser mesh of k-points changes the gradient by 14%.", "At Ca3, a coarser mesh of k-points changes the gradient by 9%.", "At Fe, Sn1, Sn2, Sn3, Sn4, Sn5, Sn6, Sn7 and Sn8, a coarser mesh of k-points may change the gradient by up to a quarter, or by 0.04 × 10²¹ V/m² where it is small.", "Where the asymmetry is near 1, Vzz's sign and axis say little."]}, "run_times": {"this_property": ["r²SCAN single point with electric field gradients, 2 runs (26 atoms, spin-polarised): 64 s (144 k-points) and 2.5 min (96 k-points) on 16 vCPUs."]}}